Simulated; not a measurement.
{"series": "Wet etching by HF, with 3 further water molecules: InCl₂(H₂O) bound to an element of group V", "what_changes": "the group that leaves", "about": "These values are gathered from the members' own records, and the series may have further members that aren't given here. A pair of members is compared in the methods that have both. The methods disagree on it if two put it in opposite orders, each by more than any stated margin, and it's otherwise too close to tell if one is within that margin. Signs are counted likewise. A percentage is null where the mean size is within the margin. Agreement between methods doesn't show that they're right.", "quantities": [{"quantity": "the free-energy barrier at 25 °C, in kJ/mol, as the largest rise from the separate reactants, their complex or an intermediate", "methods_and_checks": ["Each cluster is a free molecule, whose name gives the bond that breaks after a dash, or as atoms 1 and 2 of its SMILES, and one step's rate isn't a film's etch rate. The functionals' values are def2-TZVPD single points by PySCF 2.15.1, in SMD water unless another continuum is named, on B3LYP-D4's structures, which a learned potential proposed, and with B3LYP-D4's vibrations. Any CCSD(T) is Psi4 1.11's DLPNO, with MP2's correction to the basis limit and ωB97M-V's solvation. The separate reactants are the cluster alone, and the etchant with its waters, each at 1 mol/L but for water, which is pure. Every method's barrier is along the path whose top is the lowest found by ωB97M-V, though it may start from a minimum beside that path, and every method's highest free energy is on that same path, which needn't be the lowest by the other methods. These calculations missed their check against measurements. ωB97M-V's barriers are 13 kJ/mol (17%) off on average for molecules in water, and order 49 of 53 clearly different pairs rightly, but its differences are about as far off as the measured ones are large. Against films' etch rates it's 27 kJ/mol (30%) off for Si, Ge and their compounds, and 44 (54%) too low for metals' oxides. It orders only 24 of 35 clear pairs of films rightly, and wrongly makes nitride faster than silica in dilute HF, and Ge slower than Si in H₂O₂.", "A metal starts with at most four neighbours here, fewer than it has in many solids, and so may react far more easily than its film. Its levels include its uptake of water, which is taken to be fast, so they aren't like for like with a nonmetal's. It can take up only the case's own few waters, which it shares with any second metal, so it may still have too few."], "members": [{"member": "InCl₂(H₂O)–NH₂", "note": "Binding first. The cluster's form has NH₃(In) and OH(In) in place of the named form's NH₂(In) and OH₂(In), since none was found that is clearly lower by ωB97M-V.", "ωB97M-V": 60.7, "PBE0-D3(BJ)": 57.2, "r²SCAN-D4": 59.6, "LC-ωPBE-D3(BJ)": 62.2, "ωB97M-V in C-PCM": 64.9}, {"member": "InCl₂(H₂O)–PH₂", "note": "Binding first. Its record lists a doubt.", "ωB97M-V": 61.0, "PBE0-D3(BJ)": 62.8, "r²SCAN-D4": 47.0, "LC-ωPBE-D3(BJ)": 49.4, "ωB97M-V in C-PCM": 53.0}, {"member": "InCl₂(H₂O)–AsH₂", "note": "Binding first. Its record lists a doubt.", "ωB97M-V": 69.1, "PBE0-D3(BJ)": 59.0, "r²SCAN-D4": 55.7, "LC-ωPBE-D3(BJ)": 50.5, "ωB97M-V in C-PCM": 85.7}, {"member": "InCl₂(H₂O)–SbH₂", "note": "Binding first. Its record lists a doubt.", "ωB97M-V": 100.6, "PBE0-D3(BJ)": 95.5, "r²SCAN-D4": 92.9, "LC-ωPBE-D3(BJ)": 81.7}]}, {"quantity": "the path's highest free energy above the separate reactants at 25 °C, in kJ/mol", "methods_and_checks": ["Each cluster is a free molecule, whose name gives the bond that breaks after a dash, or as atoms 1 and 2 of its SMILES, and one step's rate isn't a film's etch rate. The functionals' values are def2-TZVPD single points by PySCF 2.15.1, in SMD water unless another continuum is named, on B3LYP-D4's structures, which a learned potential proposed, and with B3LYP-D4's vibrations. Any CCSD(T) is Psi4 1.11's DLPNO, with MP2's correction to the basis limit and ωB97M-V's solvation. The separate reactants are the cluster alone, and the etchant with its waters, each at 1 mol/L but for water, which is pure. Every method's barrier is along the path whose top is the lowest found by ωB97M-V, though it may start from a minimum beside that path, and every method's highest free energy is on that same path, which needn't be the lowest by the other methods. These calculations missed their check against measurements. ωB97M-V's barriers are 13 kJ/mol (17%) off on average for molecules in water, and order 49 of 53 clearly different pairs rightly, but its differences are about as far off as the measured ones are large. Against films' etch rates it's 27 kJ/mol (30%) off for Si, Ge and their compounds, and 44 (54%) too low for metals' oxides. It orders only 24 of 35 clear pairs of films rightly, and wrongly makes nitride faster than silica in dilute HF, and Ge slower than Si in H₂O₂.", "A metal starts with at most four neighbours here, fewer than it has in many solids, and so may react far more easily than its film. Its levels include its uptake of water, which is taken to be fast, so they aren't like for like with a nonmetal's. It can take up only the case's own few waters, which it shares with any second metal, so it may still have too few."], "members": [{"member": "InCl₂(H₂O)–NH₂", "ωB97M-V": 19.5, "PBE0-D3(BJ)": 30.7, "r²SCAN-D4": 16.4, "LC-ωPBE-D3(BJ)": 30.2, "ωB97M-V in C-PCM": 10.9}, {"member": "InCl₂(H₂O)–PH₂", "ωB97M-V": 61.0, "PBE0-D3(BJ)": 62.8, "r²SCAN-D4": 47.0, "LC-ωPBE-D3(BJ)": 49.4, "ωB97M-V in C-PCM": 51.3}, {"member": "InCl₂(H₂O)–AsH₂", "ωB97M-V": 69.1, "PBE0-D3(BJ)": 59.0, "r²SCAN-D4": 55.7, "LC-ωPBE-D3(BJ)": 50.5, "ωB97M-V in C-PCM": 85.7}, {"member": "InCl₂(H₂O)–SbH₂", "ωB97M-V": 100.6, "PBE0-D3(BJ)": 95.5, "r²SCAN-D4": 92.9, "LC-ωPBE-D3(BJ)": 81.7}]}, {"quantity": "the free energy of the whole reaction with the neutral reagent, between separate molecules with no explicit water at 25 °C, in kJ/mol", "methods_and_checks": ["Each cluster is a free molecule, whose name gives the bond that breaks after a dash, or as atoms 1 and 2 of its SMILES, and one step's rate isn't a film's etch rate. The functionals' values are def2-TZVPD single points by PySCF 2.15.1, in SMD water unless another continuum is named, on B3LYP-D4's structures, which a learned potential proposed, and with B3LYP-D4's vibrations. Any CCSD(T) is Psi4 1.11's DLPNO, with MP2's correction to the basis limit and ωB97M-V's solvation. The separate reactants are the cluster alone, and the etchant with its waters, each at 1 mol/L but for water, which is pure.", "Against eight measured equilibria, ωB97M-V's net reactions are 28 kJ/mol (109%) too favourable for the four in which HF replaces a borate's OH, and 6 (47%) off on average for the rest.", "Against the NBS tables (Wagman et al., J. Phys. Chem. Ref. Data 11, Suppl. 2, 1982), ωB97M-V in SMD hydrates a lone HF 14 kJ/mol (43%) too weakly, and a water 4 kJ/mol (16%) too strongly, which by itself makes the side with HF too high."], "members": [{"member": "InCl₂(H₂O)–NH₂", "note": "The form of [NH2][In](<-[OH2])([Cl])[Cl] that is used has NH₃(In) and OH(In) in place of the named form's NH₂(In) and OH₂(In), since none was found that is clearly lower by ωB97M-V.", "ωB97M-V": 7.2, "PBE0-D3(BJ)": 12.6, "r²SCAN-D4": 6.9, "LC-ωPBE-D3(BJ)": 10.5, "CCSD(T)": 10.8, "ωB97M-V in C-PCM": 15.5}, {"member": "InCl₂(H₂O)–PH₂", "ωB97M-V": -4.7, "PBE0-D3(BJ)": 8.3, "r²SCAN-D4": -4.0, "LC-ωPBE-D3(BJ)": -9.6, "CCSD(T)": -2.7, "ωB97M-V in C-PCM": 1.9}, {"member": "InCl₂(H₂O)–AsH₂", "ωB97M-V": 14.4, "PBE0-D3(BJ)": 27.5, "r²SCAN-D4": 14.5, "LC-ωPBE-D3(BJ)": 6.4, "CCSD(T)": 16.5, "ωB97M-V in C-PCM": 18.4}, {"member": "InCl₂(H₂O)–SbH₂", "ωB97M-V": 29.6, "PBE0-D3(BJ)": 44.8, "r²SCAN-D4": 30.9, "LC-ωPBE-D3(BJ)": 21.3, "CCSD(T)": 32.3, "ωB97M-V in C-PCM": 33.8}], "agreement": {"margin": 4.0, "all methods": {"on_each_member's_sign": {"agree": 3, "disagree": 1}, "on_each_pair's_order": {"agree": 5, "disagree": 1}}, "PBE0-D3(BJ) against ωB97M-V": {"on_each_member's_sign": {"agree": 3, "disagree": 1}, "on_each_pair's_order": {"agree": 6, "disagree": 0}, "mean_difference": 11.7, "mean_absolute_difference_as_percent_of_the_mean_size": 83.5, "mean_absolute_difference_in_changes_between_members_as_percent_of_their_mean_size": 26.8}, "r²SCAN-D4 against ωB97M-V": {"on_each_member's_sign": {"agree": 3, "disagree": 0, "too_close_to_tell": 1}, "on_each_pair's_order": {"agree": 6, "disagree": 0}, "mean_difference": 0.45, "mean_absolute_difference_as_percent_of_the_mean_size": 4.3, "mean_absolute_difference_in_changes_between_members_as_percent_of_their_mean_size": 4.9}, "LC-ωPBE-D3(BJ) against ωB97M-V": {"on_each_member's_sign": {"agree": 4, "disagree": 0}, "on_each_pair's_order": {"agree": 5, "disagree": 1}, "mean_difference": -4.47, "mean_absolute_difference_as_percent_of_the_mean_size": 43.8, "mean_absolute_difference_in_changes_between_members_as_percent_of_their_mean_size": 34.4}, "CCSD(T) against ωB97M-V": {"on_each_member's_sign": {"agree": 3, "disagree": 0, "too_close_to_tell": 1}, "on_each_pair's_order": {"agree": 6, "disagree": 0}, "mean_difference": 2.6, "mean_absolute_difference_as_percent_of_the_mean_size": 18.6, "mean_absolute_difference_in_changes_between_members_as_percent_of_their_mean_size": 4.9}, "ωB97M-V in C-PCM against ωB97M-V": {"on_each_member's_sign": {"agree": 3, "disagree": 0, "too_close_to_tell": 1}, "on_each_pair's_order": {"agree": 5, "disagree": 0, "too_close_to_tell": 1}, "mean_difference": 5.77, "mean_absolute_difference_as_percent_of_the_mean_size": 41.3, "mean_absolute_difference_in_changes_between_members_as_percent_of_their_mean_size": 13.9}}}]}